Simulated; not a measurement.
{"material": "amorphous SiO₂/largely crystalline HfO₂ with an oxide layer of 75% Ga and 25% Pr", "family": "dipole layers between amorphous silica and largely crystalline hafnia", "design": {"dopant": "Ga", "codopant": "Pr", "share": 25}, "added_cations_1e14_per_cm2": {"Ga": 5.44, "Pr": 1.81}, "method": "Learned potentials made this structure. NEP89 quenched the two films, and PET-MAD relaxed them, and then, with every mass set to 25 u, melted the middle of the stack at 5000 K, held it at 3200 K for 4.5 ps, cooled it to 1400 K in 9 ps and then to 100 K, and relaxed it. r²SCAN in our DFT code at 500 eV (PAW, Γ point, dipole correction) then relaxed it for up to 12 steps, towards 0.12 eV/Å. Atoms tagged 0 stayed where the potentials put them, and those tagged 2 moved as one body. The undoped stacks' and crystalline oxides' values were calculated beforehand in our DFT code, with the same PAW files. A threshold shift is the vacuum step of a blank, which is the same stack with a layer of HfO₂, less this stack's. The learned potential is poor for open 4f shells, so it melted La in place of Pr, and only the DFT relaxation tells the two apart. There Pr is trivalent, with its 4f electrons held in the core, so their levels are left out of the gap.", "check_against_measurements": "This method missed its check: for six elements, differences between mean shifts were 0.32 V off, where 0.25 was allowed and predicting no change gives 0.44. That supports a large change's direction, and not its size. The other quantities are unchecked. No measured shift was compared for Ga. No measured shift was compared for Pr.", "limits": "There is no silicon channel, gate metal or fixed charge, and the layer was put at the interface by hand. The potentials have no explicit long-range electrostatics. PET-MAD's energies favour large dipoles more than r²SCAN's do, so it probably exaggerates differences between layers. The slab's free faces can set its gap. The melt's height is fixed by an assumed volume for each oxide, which the added thickness mostly repeats.", "note": "This is one small glass. Its step scatters from glass to glass by 0.6 to 1.2 V, depending on the layer, so only the mean of many is a prediction. A state's shares are as our DFT code divides it among the atoms, and another division would give other shares.", "caution": "Some of these results are doubtful; see the notes after them.", "zero_of_the_shifts": "The blank only adds HfO₂ to HfO₂, which should shift nothing, yet its vacuum step lies 0.26 ± 0.05 V from that of the stack with no layer, for an unknown cause. So the zero of these shifts is unsure by about that much, and those from the blank were mostly more negative than the measured ones. This layer's mean shift is negative from the blank and positive from the stack with no layer, so the calculation doesn't show which way it moves a threshold.", "threshold_shift_of_all_cells_V": {"mean": -0.034, "standard_error": 0.068, "cells": 127, "mean_from_the_stack_with_no_layer": 0.227}, "r2SCAN": {"vacuum_step_hafnia_less_silica_eV": -2.836, "slab_gap_eV": 3.353, "highest_filled_state_shares": {"O": 0.96, "Si": 0.02, "Hf": 0.01, "Ga": 0.01, "Pr": 0.0}, "lowest_empty_state_shares": {"O": 0.4, "Si": 0.0, "Hf": 0.59, "Ga": 0.0, "Pr": 0.0}, "threshold_shift_V": 1.176, "largest_force_left_eV_per_angstrom": 0.119, "dopants": {"Ga": {"effective_coordination_number": 4.03, "oxygen_bond_angstrom": 1.863, "share_of_its_oxygens_on_Si": 0.52, "share_of_its_oxygens_on_Hf": 0.52}, "Pr": {"effective_coordination_number": 5.62, "oxygen_bond_angstrom": 2.438, "share_of_its_oxygens_on_Si": 0.42, "share_of_its_oxygens_on_Hf": 0.67}}, "Si_O_Si_bridges": 40, "oxygens_on_one_Si": 17, "O_O_bonds": 0}, "structure_from_the_learned_potentials": {"cell_angstrom": [10.5, 10.5, 29.0], "elements": "O O O O O O Si O O O O Si O Si O O O O O O Si Si O O O Si O O Si Si O O Si O O O Si Si O O O Si O Si O Si O O O O O Si Si Si O O Si Si O Si O Si O Si O O O Si O O O Si O Hf Hf O O Hf O Hf Hf O O Hf O O Hf O O O O O Hf Hf Hf O O O O O O Hf O Hf O O O Hf O Hf O Hf Hf Hf O O Hf O O O O O O Hf O O O O O O O O Hf O O O Hf Hf O O Hf Hf O O Ga O O O O O O Ga Ga Ga O Pr O O Ga O Ga Pr O O", "tags": "01110010100100101010101110010100001011001011010001100111001001001101110112221122112222222111111122212222122211122111112121111222112112212122211111111111111111111111", "positions_angstrom": [[5.513, 0.102, 5.651], [9.706, 0.491, 9.842], [0.083, 6.399, 12.741], [6.533, 7.032, 10.171], [1.048, 9.253, 6.414], [4.401, 6.578, 8.539], [4.336, 3.362, 9.768], [0.268, 1.223, 5.61], [8.229, 0.603, 11.977], [9.171, 1.807, 7.596], [7.974, 6.078, 5.482], [6.879, 1.278, 11.383], [6.774, 4.021, 6.46], [9.333, 6.546, 8.223], [0.058, 9.99, 12.182], [2.059, 8.61, 8.728], [8.533, 8.758, 10.899], [5.366, 3.629, 8.542], [9.181, 6.534, 9.827], [2.837, 3.448, 9.101], [5.222, 7.621, 9.453], [8.251, 4.642, 6.26], [4.734, 4.468, 10.911], [0.532, 10.411, 17.817], [1.105, 5.157, 15.191], [6.03, 10.327, 8.665], [4.247, 4.987, 6.497], [6.405, 0.288, 10.164], [10.263, 1.562, 8.748], [2.592, 8.692, 10.254], [8.074, 7.434, 7.669], [4.642, 2.486, 6.243], [9.298, 1.867, 5.976], [9.106, 3.44, 5.538], [5.594, 8.982, 17.757], [2.879, 0.58, 6.15], [5.958, 2.267, 14.044], [1.384, 6.186, 11.848], [4.71, 0.629, 8.124], [7.489, 8.835, 5.555], [4.244, 1.904, 10.55], [4.408, 0.924, 6.534], [1.765, 7.598, 11.127], [2.948, 1.172, 11.27], [7.22, 0.104, 7.611], [2.513, 5.79, 14.531], [5.75, 8.758, 8.428], [9.016, 5.047, 7.65], [2.831, 7.26, 6.594], [1.79, 2.326, 11.225], [2.511, 10.273, 10.577], [1.318, 0.357, 6.53], [1.547, 7.996, 7.321], [1.525, 3.491, 10.114], [2.538, 5.73, 12.928], [1.305, 4.966, 10.755], [7.268, 7.373, 6.235], [4.265, 6.544, 6.917], [7.85, 6.399, 12.181], [5.257, 3.793, 6.929], [1.049, 0.831, 8.067], [7.503, 6.389, 16.363], [5.643, 7.14, 6.275], [7.098, 10.354, 6.0], [7.111, 2.808, 10.914], [4.161, 8.28, 10.471], [0.276, 7.023, 7.603], [9.311, 10.178, 11.193], [3.436, 4.595, 15.238], [0.192, 3.01, 9.336], [8.124, 0.929, 5.338], [8.033, 7.217, 10.778], [2.274, 9.879, 19.911], [0.537, 1.838, 23.232], [0.538, 7.093, 23.23], [5.79, 2.991, 23.653], [2.328, 1.698, 16.104], [3.859, 2.958, 19.451], [9.292, 8.243, 23.654], [9.289, 9.678, 22.126], [0.698, 0.883, 19.572], [8.876, 9.78, 19.96], [2.283, 8.24, 23.656], [7.537, 7.094, 23.235], [7.537, 0.589, 21.645], [4.037, 0.589, 21.643], [2.288, 4.427, 22.133], [5.788, 8.242, 23.662], [9.288, 5.8, 23.603], [5.42, 4.444, 19.918], [6.404, 6.814, 19.324], [3.13, 9.14, 17.437], [4.219, 10.007, 18.988], [7.357, 8.651, 18.867], [7.786, 1.145, 19.567], [2.6, 4.686, 20.006], [7.541, 3.315, 21.838], [4.038, 5.84, 21.648], [0.541, 5.832, 21.65], [5.937, 1.296, 12.721], [0.539, 3.306, 21.841], [4.037, 7.091, 23.234], [5.785, 0.551, 23.6], [2.287, 9.676, 22.125], [3.721, 3.743, 17.637], [0.538, 8.556, 21.832], [2.29, 5.798, 23.604], [5.789, 4.431, 22.129], [3.187, 0.799, 12.802], [3.355, 0.56, 14.692], [4.801, 9.727, 15.094], [5.787, 9.679, 22.131], [9.292, 4.429, 22.132], [7.521, 5.008, 19.26], [4.298, 6.351, 17.507], [8.594, 5.512, 17.557], [1.882, 3.634, 16.525], [5.928, 9.679, 20.065], [2.286, 2.988, 23.661], [8.741, 5.99, 15.22], [4.038, 3.314, 21.844], [2.051, 2.207, 19.241], [0.078, 2.671, 16.524], [4.175, 6.179, 19.502], [7.64, 0.185, 17.856], [9.287, 0.548, 23.598], [4.039, 8.562, 21.845], [0.537, 0.582, 21.647], [9.545, 1.917, 19.534], [9.501, 0.431, 15.258], [7.537, 5.841, 21.65], [6.246, 7.187, 15.566], [1.262, 8.502, 18.113], [9.288, 2.99, 23.658], [5.786, 5.8, 23.603], [4.782, 1.342, 18.822], [7.538, 1.845, 23.228], [0.671, 5.772, 19.561], [7.537, 8.562, 21.844], [2.286, 0.546, 23.597], [4.037, 1.841, 23.229], [4.471, 8.075, 16.198], [2.428, 7.145, 19.341], [9.351, 4.784, 20.04], [4.757, 4.845, 16.503], [0.843, 4.977, 17.72], [4.564, 2.162, 14.814], [7.338, 3.043, 18.728], [1.456, 10.14, 14.856], [8.975, 8.555, 14.143], [0.588, 7.656, 16.519], [10.359, 9.794, 13.967], [9.028, 6.838, 13.519], [0.594, 0.822, 16.151], [3.084, 7.18, 15.061], [8.305, 2.915, 16.57], [7.99, 7.854, 17.125], [10.344, 7.447, 19.133], [10.325, 6.037, 16.424], [6.317, 3.805, 13.59], [6.236, 4.117, 11.821], [7.423, 9.791, 15.529], [7.073, 1.722, 15.098], [6.561, 4.904, 16.63]]}, "structure_after_r2SCAN": {"cell_angstrom": [10.5, 10.5, 29.0], "elements": "O O O O O O Si O O O O Si O Si O O O O O O Si Si O O O Si O O Si Si O O Si O O O Si Si O O O Si O Si O Si O O O O O Si Si Si O O Si Si O Si O Si O Si O O O Si O O O Si O Hf Hf O O Hf O Hf Hf O O Hf O O Hf O O O O O Hf Hf Hf O O O O O O Hf O Hf O O O Hf O Hf O Hf Hf Hf O O Hf O O O O O O Hf O O O O O O O O Hf O O O Hf Hf O O Hf Hf O O Ga O O O O O O Ga Ga Ga O Pr O O Ga O Ga Pr O O", "tags": "01110010100100101010101110010100001011001011010001100111001001001101110112221122112222222111111122212222122211122111112121111222112112212122211111111111111111111111", "positions_angstrom": [[5.513, 0.102, 5.651], [9.699, 0.491, 9.829], [0.205, 6.362, 12.767], [6.538, 7.036, 10.186], [1.048, 9.253, 6.414], [4.401, 6.578, 8.539], [4.335, 3.358, 9.757], [0.268, 1.223, 5.61], [8.265, 0.598, 11.982], [9.171, 1.807, 7.596], [7.974, 6.078, 5.482], [6.918, 1.254, 11.361], [6.774, 4.021, 6.46], [9.333, 6.546, 8.223], [0.109, 9.998, 12.146], [2.059, 8.61, 8.728], [8.558, 8.767, 10.892], [5.366, 3.629, 8.542], [9.187, 6.535, 9.826], [2.837, 3.448, 9.101], [5.229, 7.621, 9.45], [8.251, 4.642, 6.26], [4.744, 4.449, 10.913], [0.767, 10.383, 17.749], [1.309, 5.109, 15.098], [6.03, 10.327, 8.665], [4.247, 4.987, 6.497], [6.419, 0.26, 10.168], [10.263, 1.562, 8.748], [2.609, 8.704, 10.243], [8.074, 7.434, 7.669], [4.642, 2.486, 6.243], [9.298, 1.867, 5.976], [9.106, 3.44, 5.538], [5.855, 8.93, 17.65], [2.879, 0.58, 6.15], [6.052, 2.22, 14.017], [1.461, 6.182, 11.808], [4.71, 0.629, 8.124], [7.489, 8.835, 5.555], [4.26, 1.901, 10.538], [4.408, 0.924, 6.534], [1.78, 7.616, 11.117], [2.971, 1.18, 11.268], [7.22, 0.104, 7.611], [2.699, 5.76, 14.423], [5.75, 8.758, 8.428], [9.016, 5.047, 7.65], [2.831, 7.26, 6.594], [1.816, 2.337, 11.239], [2.531, 10.28, 10.584], [1.318, 0.357, 6.53], [1.547, 7.996, 7.321], [1.532, 3.486, 10.111], [2.676, 5.73, 12.826], [1.325, 4.971, 10.724], [7.268, 7.373, 6.235], [4.265, 6.544, 6.917], [7.911, 6.441, 12.184], [5.257, 3.793, 6.929], [1.049, 0.831, 8.067], [7.731, 6.348, 16.264], [5.643, 7.14, 6.275], [7.098, 10.354, 6.0], [7.154, 2.784, 10.891], [4.173, 8.285, 10.471], [0.276, 7.023, 7.603], [9.341, 10.18, 11.184], [3.636, 4.566, 15.11], [0.194, 2.999, 9.356], [8.124, 0.929, 5.338], [8.046, 7.233, 10.768], [2.573, 9.868, 19.814], [0.848, 1.813, 23.129], [0.848, 7.068, 23.127], [6.101, 2.966, 23.55], [2.497, 1.646, 16.071], [4.15, 2.943, 19.306], [9.602, 8.218, 23.552], [9.599, 9.653, 22.023], [1.004, 0.866, 19.473], [9.159, 9.738, 19.873], [2.593, 8.216, 23.553], [7.848, 7.07, 23.132], [7.848, 0.564, 21.542], [4.348, 0.564, 21.54], [2.598, 4.402, 22.03], [6.099, 8.218, 23.559], [9.599, 5.776, 23.5], [5.723, 4.398, 19.808], [6.695, 6.768, 19.235], [3.391, 9.146, 17.304], [4.506, 9.977, 18.868], [7.635, 8.617, 18.765], [8.086, 1.104, 19.461], [2.913, 4.676, 19.898], [7.852, 3.29, 21.736], [4.348, 5.815, 21.545], [0.851, 5.807, 21.547], [5.963, 1.277, 12.687], [0.85, 3.281, 21.738], [4.348, 7.066, 23.131], [6.095, 0.526, 23.497], [2.597, 9.651, 22.022], [3.986, 3.695, 17.498], [0.848, 8.531, 21.729], [2.601, 5.774, 23.502], [6.1, 4.407, 22.026], [3.244, 0.817, 12.8], [3.509, 0.492, 14.661], [5.022, 9.688, 15.002], [6.098, 9.654, 22.028], [9.602, 4.404, 22.029], [7.832, 4.947, 19.168], [4.585, 6.29, 17.388], [8.828, 5.444, 17.456], [2.111, 3.598, 16.429], [6.211, 9.659, 19.964], [2.596, 2.963, 23.558], [8.957, 5.956, 15.134], [4.349, 3.289, 21.741], [2.328, 2.214, 19.131], [0.268, 2.689, 16.435], [4.487, 6.164, 19.386], [7.903, 0.115, 17.775], [9.597, 0.523, 23.496], [4.349, 8.538, 21.742], [0.848, 0.557, 21.544], [9.843, 1.872, 19.531], [9.641, 0.465, 15.224], [7.847, 5.816, 21.548], [6.493, 7.178, 15.471], [1.528, 8.48, 17.968], [9.599, 2.966, 23.555], [6.096, 5.776, 23.5], [5.068, 1.311, 18.714], [7.849, 1.82, 23.125], [0.984, 5.756, 19.457], [7.848, 8.538, 21.741], [2.597, 0.521, 23.494], [4.347, 1.816, 23.126], [4.702, 8.028, 16.081], [2.754, 7.141, 19.205], [9.664, 4.764, 19.94], [4.991, 4.795, 16.334], [1.11, 4.961, 17.625], [4.685, 2.105, 14.837], [7.663, 2.991, 18.602], [1.586, 10.108, 14.814], [9.099, 8.562, 14.125], [0.822, 7.608, 16.416], [10.476, 9.805, 13.931], [9.142, 6.865, 13.457], [0.751, 0.826, 16.085], [3.296, 7.135, 14.98], [8.492, 2.919, 16.381], [8.239, 7.785, 17.051], [10.664, 7.432, 19.055], [10.556, 5.988, 16.307], [6.38, 3.768, 13.57], [6.242, 4.057, 11.795], [7.561, 9.768, 15.485], [7.2, 1.661, 15.018], [6.795, 4.858, 16.461]]}, "notes_on_the_results": {"known_limit": "Where our DFT code holds a lanthanide's 4f shell in the core, it uses pslibrary's PAW files with an added f projector. That projector was set by agreement with VASP, so a repeat in VASP isn't wholly independent. "}, "run_times": ["melt and quench of 2 cells with the learned potential PET-MAD, 64 runs (164 atoms): 2,189 to 5,315 s each on 4 vCPUs (AMD EPYC, Intel Xeon).", "r²SCAN relaxation in our DFT code, 127 runs (164 atoms): 112 to 1,288 s each on 16 vCPUs (AMD EPYC, Intel Xeon).", "HSE06 single point in our DFT code, 4 runs (164 atoms): 423 to 804 s each on 16 vCPUs (AMD EPYC, Intel Xeon).", "r²SCAN relaxation in our DFT code (164 atoms): 599 s on 16 vCPUs (AMD EPYC)."]}